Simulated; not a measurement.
{"formula": "VMoPt4", "space_group": "Pmmm", "property": "a calculation that gave no result", "of": {"calculation": "the spins' linear response", "settings": {"transition": "Néel", "functional": "r2SCAN"}}, "method": {"name": "the spins' linear response, for the crystal as relaxed in r²SCAN", "program": "dft"}, "caution": "The crystal's structure or ground state is in some doubt; see the notes after the results.", "structure": {"cell": {"a": 2.747, "b": 3.898, "c": 8.318}, "sites": [["V", "1a", 0, 0, 0], ["Mo", "1h", 0.5, 0.5, 0.5], ["Pt", "2q", 0, 0, 0.3355], ["Pt", "2t", 0.5, 0.5, 0.1613]], "relaxed_in": "r²SCAN", "starting_structure": "a calculated one from the Open Quantum Materials Database"}, "ground_state": {"method": "r²SCAN", "program": "dft", "energy_above_hull_meV_per_atom": 0, "magnetic_order": "antiferromagnetic"}, "notes_on_the_results": {"notes": ["The calculation in r²SCAN gave no ordering temperature. The response couldn't be completed, as happens where a moment dies on the finer mesh or the state is unstable, so there are no values.", "The remaining notes are on the crystal's structure and ground state.", "Only some starts reach its moments, and DFT often gives such a metal moments that the real one lacks, so this one's may not be real."]}, "run_times": {"this_calculation": ["r²SCAN single point (12 atoms, 96 k-points, spin-polarised, light settings): 17 s on 4 vCPUs (AMD EPYC).", "r²SCAN single point with exchange couplings, stopped by an error (12 atoms, 495 k-points, spin-polarised): 88 s on 16 vCPUs (AMD EPYC).", "Together these used 25 vCPU-minutes."]}}